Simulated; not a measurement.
{"material": "amorphous Al₂Mg₂O₅ on monolayer MoSe₂", "family": "amorphous insulators on monolayer channels", "design": {"channel": "MoSe2", "host": "Mg", "guest": "Al", "share": 0.5, "nitrogen": 0}, "what": "one periodic stack of amorphous Al₂Mg₂O₅ and monolayer MoSe₂, with two interfaces", "formula": "Al34Mg34Mo12H8O89Se24", "method": "A stack is periodic, with one perfect trigonal prismatic sheet of 12 formula units between the two faces of a film of the insulator. The film was melted and quenched alone by the learned potential PET-MAD, with every mass set to 25 u, and four hydrogens on each face, which extra anions balance (two H₂O in an oxide). Restraints kept it within 21 Å, the anions apart, and each hydrogen on an anion near its face. That potential, with D3's dispersion, laid the sheet on the film and set the stack's height. Then r²SCAN+rVV10 relaxed its atoms for up to about eight steps at Γ, and r²SCAN at one other k-point lined up the sheet and the film's middle by the potentials at their atoms. The insulator's edges are medians over 6 cells of the glass alone, which PET-MAD quenched and r²SCAN relaxed. They are from PBE0 with 1/ε∞ of exact exchange, in one snapshot of PET-MAD's zero-point and 300 K vibrations. The sheet is cut from the 2H crystal, as r²SCAN+rVV10 relaxes that. Its edges are the free sheet's in HSE06, each moved as spin–orbit coupling moves r²SCAN's. The code is our DFT code, but for the crystal, the spin–orbit shifts and the glass's ε∞, which are VASP's.", "check_against_measurements": {"summary": "This method failed its check, against 20 barriers for holes by photoemission on MoS₂ and WS₂ of one or more layers. A change of insulator was 1.31 eV off (root mean square), where 0.5 was allowed and predicting no change gives 1.28. The values were 1.0 eV off, and the worst, one each of TiO₂ and ZnO, 2.5 eV. Three changes of channel on silica were 0.95 eV off, against 0.57. Six conduction edges by internal photoemission were from 0.4 eV too low to 1.4 eV too high. These figures are from before hydrogen was tethered to the anions in the melt. The channel's gap, which the barrier for electrons subtracts, is unchecked, as are the density, the permittivity and the bonds.", "properties": {}}, "caveats": ["The barriers rest on the dipoles of the film's faces, which the potential and the assumed amount of hydrogen set, and the standard errors leave that out. The potential feels no long-range field, and nothing keeps a film unpolarised. So a stack's barriers are for the film's middle, between faces whose own can differ by 2 eV. An insulator that is grown on a sheet may meet it quite differently, and its screening of the sheet's gap isn't included.", "A stack has a gap if r²SCAN gives it over 0.3 eV at its one k-point. The others are averaged in, and the mean is unsound if they are the majority.", "By our own rule, a cell is partly crystallised if its cations' strongest Bragg peak is over half a perfect crystal's. Glassy ones have 0.15 to 0.4 of it, and some lie between.", "The hybrid's gaps of these glasses can miss those of real films by about 2 eV either way. Silica's is 9.9 eV against a measured 8.9 (Afanas'ev and Stesmans, 2000).", "The quick quench leaves defects in some films, such as molecules of water, or silicon with under four anions."], "this_stack": {"electron_barrier_ev": 3.317, "hole_barrier_ev": 1.476, "r2scan_gap_at_one_k_point_ev": 1.326}, "mean_of_all_stacks": {"electron_barrier_ev": 2.383, "hole_barrier_ev": 2.412, "percent_with_a_gap": 100.0}, "partly_crystallised": false, "strongest_bragg_peak_of_the_cations": 0.141, "closest_pair_across_without_hydrogen": {"atoms": "Se–Mg", "angstrom": 2.82}, "hydrogens_on_no_anion": 0, "oxygens_with_two_or_more_hydrogens": 1, "quench_ps": 14.7, "structure_from_learned_potential": {"lattice_angstrom": [[11.46, 0.0, 0.0], [-5.73, 9.924, 0.0], [0.0, 0.0, 26.5]], "sites_fractional": [["Mo", 0.155, 0.6599, 0.0576], ["Se", 0.822, 0.328, 0.9959], ["Se", 0.8221, 0.3272, 0.1202], ["Mo", 0.3238, 0.994, 0.058], ["Se", 0.9881, 0.6601, 0.9953], ["Se", 0.9891, 0.6606, 0.1201], ["Mo", 0.1525, 0.1573, 0.0597], ["Se", 0.8213, 0.8261, 0.9952], ["Se", 0.8227, 0.8278, 0.1203], ["Mo", 0.3211, 0.4962, 0.0597], ["Se", 0.99, 0.16, 0.9957], ["Se", 0.986, 0.1602, 0.1205], ["Mo", 0.4887, 0.8266, 0.0578], ["Se", 0.1554, 0.4936, 0.9953], ["Se", 0.1529, 0.494, 0.1212], ["Mo", 0.4909, 0.3267, 0.0602], ["Se", 0.156, 0.9946, 0.9959], ["Se", 0.1559, 0.9901, 0.12], ["Mo", 0.6551, 0.6604, 0.0585], ["Se", 0.321, 0.3264, 0.0014], ["Se", 0.3212, 0.3269, 0.1219], ["Mo", 0.8219, 0.9935, 0.0576], ["Se", 0.4879, 0.6586, 0.9962], ["Se", 0.4892, 0.662, 0.1211], ["Mo", 0.6552, 0.1604, 0.0579], ["Se", 0.3224, 0.8271, 0.9953], ["Se", 0.3221, 0.8262, 0.12], ["Mo", 0.8221, 0.4944, 0.0582], ["Se", 0.4891, 0.1625, 0.9958], ["Se", 0.4896, 0.1587, 0.1215], ["Mo", 0.9883, 0.8264, 0.0577], ["Se", 0.6536, 0.4929, 0.9964], ["Se", 0.6572, 0.4954, 0.1216], ["Mo", 0.9888, 0.3274, 0.0578], ["Se", 0.6553, 0.9935, 0.9952], ["Se", 0.6554, 0.9937, 0.12], ["O", 0.0609, 0.0821, 0.6578], ["O", 0.5865, 0.1604, 0.3247], ["Mg", 0.3332, 0.998, 0.7038], ["O", 0.3079, 0.5794, 0.7539], ["O", 0.3252, 0.8502, 0.3258], ["O", 0.497, 0.3988, 0.3195], ["Al", 0.4919, 0.9745, 0.8005], ["O", 0.3578, 0.9414, 0.5275], ["O", 0.1893, 0.8517, 0.4554], ["O", 0.8504, 0.1547, 0.6004], ["Mg", 0.7305, 0.3521, 0.8256], ["Al", 0.4665, 0.9606, 0.5759], ["Al", 0.6387, 0.2048, 0.7335], ["Al", 0.5167, 0.7781, 0.6126], ["Mg", 0.2599, 0.5003, 0.6818], ["O", 0.7335, 0.022, 0.4681], ["O", 0.7479, 0.1916, 0.6911], ["Mg", 0.4989, 0.2301, 0.633], ["O", 0.3595, 0.3567, 0.7972], ["O", 0.5749, 0.1118, 0.6084], ["O", 0.9592, 0.2967, 0.5073], ["O", 0.6243, 0.9095, 0.6577], ["O", 0.1193, 0.0649, 0.8425], ["Mg", 0.3136, 0.3042, 0.5374], ["Al", 0.1378, 0.4895, 0.3924], ["O", 0.6228, 0.1428, 0.7962], ["Al", 0.6968, 0.4799, 0.713], ["O", 0.3651, 0.1861, 0.49], ["O", 0.0879, 0.3433, 0.8465], ["Al", 0.3925, 0.4675, 0.3227], ["Al", 0.0003, 0.5692, 0.3338], ["Mg", 0.1275, 0.9262, 0.6225], ["Al", 0.0338, 0.6999, 0.4417], ["O", 0.1864, 0.5108, 0.4572], ["Mg", 0.4907, 0.7942, 0.7114], ["Al", 0.3649, 0.2791, 0.4353], ["O", 0.7573, 0.2049, 0.4042], ["Mg", 0.0647, 0.3098, 0.3153], ["O", 0.7286, 0.789, 0.4611], ["O", 0.8918, 0.6778, 0.3977], ["O", 0.1428, 0.5279, 0.5618], ["Mg", 0.906, 0.2073, 0.8181], ["O", 0.9221, 0.0332, 0.4042], ["O", 0.3534, 0.9847, 0.8367], ["O", 0.2339, 0.1932, 0.3956], ["O", 0.4078, 0.3369, 0.6041], ["Mg", 0.6521, 0.4578, 0.3653], ["Al", 0.1995, 0.9869, 0.8133], ["Al", 0.7693, 0.7698, 0.7246], ["O", 0.244, 0.062, 0.7536], ["O", 0.7444, 0.379, 0.7488], ["O", 0.9834, 0.56, 0.485], ["Al", 0.7589, 0.6598, 0.4426], ["Mg", 0.9302, 0.9335, 0.8228], ["Mg", 0.7836, 0.2301, 0.5447], ["Mg", 0.5813, 0.3072, 0.4764], ["O", 0.8943, 0.8835, 0.5766], ["O", 0.4849, 0.9824, 0.4228], ["O", 0.663, 0.8903, 0.3635], ["Mg", 0.4471, 0.2116, 0.3356], ["Mg", 0.9697, 0.0745, 0.5909], ["O", 0.1735, 0.6154, 0.8432], ["Mg", 0.9151, 0.2045, 0.4396], ["O", 0.1292, 0.0013, 0.53], ["O", 0.8513, 0.2022, 0.3033], ["O", 0.7976, 0.6169, 0.5743], ["Al", 0.0774, 0.0732, 0.3776], ["O", 0.0941, 0.8349, 0.6892], ["O", 0.4412, 0.7151, 0.4678], ["O", 0.0706, 0.3935, 0.6624], ["Al", 0.2013, 0.9005, 0.3218], ["O", 0.7347, 0.7072, 0.6628], ["Mg", 0.797, 0.6195, 0.8262], ["O", 0.4248, 0.9121, 0.741], ["O", 0.2755, 0.0756, 0.299], ["Mg", 0.5218, 0.515, 0.6439], ["Al", 0.0646, 0.4718, 0.5038], ["O", 0.9805, 0.2922, 0.7539], ["O", 0.5385, 0.4667, 0.7189], ["O", 0.8249, 0.4394, 0.337], ["O", 0.0737, 0.7748, 0.578], ["O", 0.8293, 0.2855, 0.87], ["Mg", 0.1923, 0.7045, 0.5844], ["O", 0.8236, 0.4163, 0.5621], ["O", 0.7691, 0.7665, 0.8416], ["O", 0.5191, 0.849, 0.8291], ["O", 0.9171, 0.7298, 0.4875], ["Mg", 0.0716, 0.9822, 0.7165], ["O", 0.6565, 0.4197, 0.6483], ["O", 0.8476, 0.0073, 0.2392], ["O", 0.111, 0.1156, 0.2218], ["O", 0.1198, 0.517, 0.3159], ["O", 0.2932, 0.0882, 0.6404], ["Mg", 0.0165, 0.4529, 0.8782], ["Al", 0.756, 0.9248, 0.4238], ["Mg", 0.8432, 0.0019, 0.3179], ["Mg", 0.6036, 0.7955, 0.5104], ["O", 0.2478, 0.3432, 0.2908], ["O", 0.483, 0.6472, 0.3074], ["Al", 0.6372, 0.7267, 0.3427], ["Mg", 0.0495, 0.3461, 0.5913], ["O", 0.4911, 0.1889, 0.7085], ["Mg", 0.5106, 0.9767, 0.3524], ["O", 0.823, 0.6437, 0.7428], ["Al", 0.9868, 0.6715, 0.7115], ["Al", 0.7556, 0.7353, 0.5984], ["O", 0.0314, 0.3196, 0.3862], ["O", 0.5705, 0.8979, 0.5588], ["O", 0.4914, 0.6049, 0.8358], ["Al", 0.6378, 0.096, 0.4492], ["O", 0.0377, 0.7313, 0.3076], ["O", 0.4373, 0.6371, 0.6583], ["Al", 0.8064, 0.4976, 0.6146], ["O", 0.6326, 0.4484, 0.8395], ["Al", 0.2407, 0.219, 0.6345], ["O", 0.0508, 0.5943, 0.7522], ["Mg", 0.3618, 0.8364, 0.4651], ["Al", 0.7557, 0.26, 0.3435], ["O", 0.5948, 0.6933, 0.5773], ["O", 0.7054, 0.5015, 0.4748], ["Al", 0.4808, 0.4429, 0.8451], ["Mg", 0.9168, 0.3831, 0.7041], ["O", 0.3716, 0.4146, 0.4709], ["O", 0.6171, 0.7481, 0.7534], ["O", 0.5148, 0.301, 0.407], ["O", 0.9029, 0.9188, 0.7484], ["O", 0.6374, 0.1897, 0.4997], ["Mg", 0.1259, 0.4627, 0.7822], ["Mg", 0.3551, 0.6667, 0.8242], ["O", 0.3641, 0.3442, 0.8915], ["Al", 0.3546, 0.5498, 0.4474], ["O", 0.1509, 0.2448, 0.581], ["Mg", 0.2027, 0.2613, 0.846], ["Al", 0.2612, 0.0015, 0.4975], ["Mg", 0.3773, 0.2683, 0.7365], ["Mg", 0.4544, 0.5413, 0.7591], ["O", 0.9137, 0.5423, 0.6663], ["Al", 0.9948, 0.8384, 0.5384], ["Mg", 0.3166, 0.6711, 0.3208], ["Al", 0.9344, 0.7792, 0.3436], ["O", 0.808, 0.8038, 0.3186], ["O", 0.0845, 0.9246, 0.3629], ["O", 0.6402, 0.6146, 0.3879], ["Mg", 0.0522, 0.2332, 0.6978], ["O", 0.0727, 0.816, 0.8126], ["Al", 0.0627, 0.6594, 0.8139], ["Al", 0.7012, 0.0817, 0.6395], ["Al", 0.6293, 0.7764, 0.8213], ["O", 0.259, 0.3165, 0.6911], ["O", 0.8168, 0.0184, 0.8376], ["O", 0.0432, 0.1155, 0.3167], ["O", 0.9116, 0.5399, 0.844], ["Al", 0.1919, 0.1676, 0.28], ["O", 0.368, 0.8149, 0.616], ["O", 0.3159, 0.5274, 0.3779], ["O", 0.0851, 0.6164, 0.3934], ["Al", 0.8417, 0.5502, 0.5183], ["H", 0.1505, 0.1028, 0.1919], ["H", 0.8174, 0.1849, 0.2692], ["H", 0.9441, 0.0433, 0.2289], ["H", 0.7958, 0.9303, 0.2177], ["H", 0.7807, 0.2237, 0.8968], ["H", 0.3562, 0.9755, 0.8727], ["H", 0.7916, 0.0097, 0.8726], ["H", 0.3768, 0.3467, 0.9273]]}, "structure_after_r2scan": {"lattice_angstrom": [[11.46, 0.0, 0.0], [-5.73, 9.924, 0.0], [0.0, 0.0, 26.5]], "sites_fractional": [["Mo", 0.0641, 0.6427, 0.0484], ["Se", 0.7299, 0.3081, 0.9867], ["Se", 0.7312, 0.3075, 0.1123], ["Mo", 0.231, 0.9742, 0.0487], ["Se", 0.8965, 0.6413, 0.9858], ["Se", 0.8991, 0.6422, 0.112], ["Mo", 0.0638, 0.1414, 0.0499], ["Se", 0.7309, 0.8083, 0.9862], ["Se", 0.7311, 0.8079, 0.1119], ["Mo", 0.2316, 0.4748, 0.0488], ["Se", 0.8976, 0.1401, 0.9865], ["Se", 0.8972, 0.1414, 0.1124], ["Mo", 0.3976, 0.8075, 0.0486], ["Se", 0.0636, 0.4746, 0.9864], ["Se", 0.0642, 0.4755, 0.111], ["Mo", 0.3972, 0.3088, 0.0494], ["Se", 0.0639, 0.975, 0.9863], ["Se", 0.0644, 0.9734, 0.1113], ["Mo", 0.5645, 0.642, 0.0493], ["Se", 0.2283, 0.3064, 0.9873], ["Se", 0.2308, 0.309, 0.1125], ["Mo", 0.7311, 0.9746, 0.0493], ["Se", 0.3984, 0.6409, 0.9858], ["Se", 0.3973, 0.6412, 0.1117], ["Mo", 0.5645, 0.1413, 0.0494], ["Se", 0.2316, 0.8087, 0.9856], ["Se", 0.2312, 0.8077, 0.1113], ["Mo", 0.7323, 0.4753, 0.0498], ["Se", 0.3981, 0.1416, 0.9868], ["Se", 0.3969, 0.1411, 0.1118], ["Mo", 0.8972, 0.8072, 0.0489], ["Se", 0.5668, 0.4763, 0.9875], ["Se", 0.5645, 0.4752, 0.1123], ["Mo", 0.8964, 0.3068, 0.049], ["Se", 0.565, 0.975, 0.9862], ["Se", 0.5637, 0.9737, 0.1119], ["O", 0.0801, 0.0967, 0.6618], ["O", 0.6025, 0.1754, 0.3248], ["Mg", 0.3562, 0.9934, 0.7065], ["O", 0.3333, 0.5833, 0.7566], ["O", 0.3416, 0.8647, 0.3261], ["O", 0.5125, 0.4117, 0.3205], ["Al", 0.5165, 0.9757, 0.8046], ["O", 0.3926, 0.9644, 0.5277], ["O", 0.2086, 0.8628, 0.4587], ["O", 0.8689, 0.1547, 0.6007], ["Mg", 0.7519, 0.352, 0.828], ["Al", 0.4727, 0.9548, 0.5811], ["Al", 0.6614, 0.2034, 0.7368], ["Al", 0.5505, 0.7731, 0.615], ["Mg", 0.2835, 0.5001, 0.6842], ["O", 0.7461, 0.0311, 0.4708], ["O", 0.77, 0.1899, 0.6939], ["Mg", 0.5213, 0.2305, 0.636], ["O", 0.3855, 0.3561, 0.8003], ["O", 0.5943, 0.1081, 0.6104], ["O", 0.978, 0.301, 0.5069], ["O", 0.6444, 0.9096, 0.6581], ["O", 0.1471, 0.073, 0.8455], ["Mg", 0.3364, 0.3151, 0.5401], ["Al", 0.1537, 0.5001, 0.3932], ["O", 0.6447, 0.1449, 0.8002], ["Al", 0.718, 0.4779, 0.7161], ["O", 0.3715, 0.1915, 0.4906], ["O", 0.1184, 0.3567, 0.8485], ["Al", 0.4065, 0.4787, 0.3227], ["Al", 0.0178, 0.583, 0.3353], ["Mg", 0.2015, 0.9155, 0.6173], ["Al", 0.0548, 0.7105, 0.4444], ["O", 0.2035, 0.5175, 0.4576], ["Mg", 0.5138, 0.7956, 0.7142], ["Al", 0.3777, 0.2878, 0.4364], ["O", 0.7704, 0.2107, 0.4039], ["Mg", 0.0802, 0.3246, 0.3148], ["O", 0.7505, 0.8005, 0.4641], ["O", 0.9163, 0.6959, 0.4006], ["O", 0.1652, 0.5231, 0.563], ["Mg", 0.9378, 0.2171, 0.8207], ["O", 0.9355, 0.0442, 0.4044], ["O", 0.3739, 0.9819, 0.8395], ["O", 0.2489, 0.2114, 0.395], ["O", 0.4306, 0.3388, 0.6066], ["Mg", 0.6656, 0.468, 0.3671], ["Al", 0.2229, 0.9919, 0.8156], ["Al", 0.793, 0.7691, 0.7261], ["O", 0.2653, 0.0611, 0.7553], ["O", 0.768, 0.3789, 0.7515], ["O", 0.0047, 0.5665, 0.4856], ["Al", 0.7822, 0.6721, 0.4453], ["Mg", 0.9576, 0.9351, 0.8231], ["Mg", 0.8041, 0.2348, 0.5444], ["Mg", 0.5981, 0.3192, 0.4772], ["O", 0.9075, 0.8833, 0.5769], ["O", 0.5002, 0.9937, 0.4238], ["O", 0.6796, 0.9001, 0.3663], ["Mg", 0.4622, 0.2245, 0.3359], ["Mg", 0.9918, 0.0726, 0.595], ["O", 0.2005, 0.6285, 0.8472], ["Mg", 0.9308, 0.2161, 0.4392], ["O", 0.1615, 0.9934, 0.5448], ["O", 0.8646, 0.2132, 0.3034], ["O", 0.811, 0.6119, 0.5763], ["Al", 0.093, 0.088, 0.3781], ["O", 0.126, 0.8356, 0.6895], ["O", 0.4609, 0.7239, 0.4658], ["O", 0.0946, 0.3992, 0.6638], ["Al", 0.217, 0.9139, 0.3229], ["O", 0.7499, 0.7076, 0.6643], ["Mg", 0.82, 0.6219, 0.8309], ["O", 0.4536, 0.9148, 0.7447], ["O", 0.2905, 0.0878, 0.2988], ["Mg", 0.5462, 0.5129, 0.6459], ["Al", 0.0836, 0.4763, 0.5052], ["O", 0.0061, 0.3019, 0.7564], ["O", 0.5612, 0.4666, 0.7215], ["O", 0.8418, 0.4525, 0.3387], ["O", 0.0776, 0.7508, 0.5814], ["O", 0.8561, 0.2915, 0.872], ["Mg", 0.1858, 0.6737, 0.5992], ["O", 0.8528, 0.4222, 0.5638], ["O", 0.7931, 0.7707, 0.8449], ["O", 0.5454, 0.8505, 0.8331], ["O", 0.9386, 0.7376, 0.4914], ["Mg", 0.0977, 0.9828, 0.7119], ["O", 0.6852, 0.4202, 0.6516], ["O", 0.8511, 0.0035, 0.2424], ["O", 0.1265, 0.1204, 0.2212], ["O", 0.1362, 0.5305, 0.3157], ["O", 0.3143, 0.0935, 0.6459], ["Mg", 0.0413, 0.4608, 0.8803], ["Al", 0.7705, 0.934, 0.4271], ["Mg", 0.858, 0.0174, 0.3231], ["Mg", 0.6145, 0.7899, 0.512], ["O", 0.2628, 0.3551, 0.2893], ["O", 0.5005, 0.6595, 0.3087], ["Al", 0.6543, 0.7375, 0.3448], ["Mg", 0.0679, 0.3427, 0.5924], ["O", 0.5149, 0.1884, 0.7116], ["Mg", 0.526, 0.992, 0.3535], ["O", 0.8466, 0.6431, 0.743], ["Al", 0.0135, 0.6749, 0.7127], ["Al", 0.777, 0.7338, 0.6], ["O", 0.0435, 0.3315, 0.3852], ["O", 0.5539, 0.8684, 0.5623], ["O", 0.5132, 0.6035, 0.8395], ["Al", 0.6529, 0.1068, 0.4504], ["O", 0.0544, 0.7452, 0.3088], ["O", 0.4555, 0.6413, 0.6592], ["Al", 0.8337, 0.5014, 0.6164], ["O", 0.6561, 0.4491, 0.8451], ["Al", 0.2594, 0.2192, 0.6368], ["O", 0.078, 0.6044, 0.7562], ["Mg", 0.3837, 0.8476, 0.468], ["Al", 0.7714, 0.2729, 0.3444], ["O", 0.6166, 0.688, 0.578], ["O", 0.7279, 0.5114, 0.4758], ["Al", 0.5035, 0.4426, 0.8488], ["Mg", 0.9362, 0.3814, 0.7047], ["O", 0.3913, 0.4259, 0.4722], ["O", 0.6406, 0.7464, 0.7561], ["O", 0.5278, 0.3099, 0.4083], ["O", 0.9308, 0.9158, 0.7487], ["O", 0.6601, 0.2068, 0.4998], ["Mg", 0.1486, 0.4755, 0.7831], ["Mg", 0.3786, 0.6682, 0.8278], ["O", 0.387, 0.3505, 0.8979], ["Al", 0.371, 0.5577, 0.4473], ["O", 0.1724, 0.2462, 0.5826], ["Mg", 0.2268, 0.2679, 0.8474], ["Al", 0.2827, 0.0094, 0.5011], ["Mg", 0.3978, 0.2654, 0.7382], ["Mg", 0.4751, 0.5382, 0.762], ["O", 0.9473, 0.5463, 0.6668], ["Al", 0.0146, 0.8356, 0.5452], ["Mg", 0.3323, 0.6845, 0.3225], ["Al", 0.9517, 0.793, 0.3457], ["O", 0.8247, 0.8156, 0.3195], ["O", 0.1022, 0.9405, 0.3638], ["O", 0.6623, 0.6284, 0.39], ["Mg", 0.0767, 0.2401, 0.7012], ["O", 0.0919, 0.8225, 0.8188], ["Al", 0.0869, 0.6685, 0.8178], ["Al", 0.7227, 0.0838, 0.6411], ["Al", 0.6507, 0.7736, 0.8237], ["O", 0.2856, 0.3235, 0.6935], ["O", 0.8542, 0.0303, 0.8395], ["O", 0.0582, 0.1293, 0.317], ["O", 0.9368, 0.5451, 0.8473], ["Al", 0.2058, 0.179, 0.28], ["O", 0.3508, 0.8355, 0.6234], ["O", 0.3303, 0.5347, 0.3778], ["O", 0.1056, 0.63, 0.3943], ["Al", 0.864, 0.5553, 0.5199], ["H", 0.1574, 0.0743, 0.1997], ["H", 0.826, 0.1942, 0.27], ["H", 0.9474, 0.0441, 0.2325], ["H", 0.8127, 0.9086, 0.2354], ["H", 0.8039, 0.2174, 0.8944], ["H", 0.3498, 0.9302, 0.8704], ["H", 0.8242, 0.0139, 0.8739], ["H", 0.4014, 0.2858, 0.916]]}, "definitions": "The barrier for holes is the channel's valence edge less the insulator's, and that for electrons is the insulator's conduction edge less the channel's. By our own rule, the glass's valence edge passes over one filled level for every 20 anions, which in oxides usually puts it 0.2 to 0.7 eV under the highest, and with nitrogen can put it further. Its conduction edge passes over up to as many empty levels that are spread over fewer than ten atoms.", "run_times": ["r²SCAN and HSE06 on the channel in our DFT code, 2 runs (3 to 12 atoms): 10 to 58 s each on 16 vCPUs (AMD EPYC).", "melt, quench and vibrations of the glass with PET-MAD, 6 runs (126 atoms): 1,269 to 2,663 s each on 4 vCPUs (AMD EPYC, Intel Xeon).", "r²SCAN relaxation of the glass in our DFT code, 6 runs (126 atoms): 90 to 244 s each on 16 vCPUs (AMD EPYC, Intel Xeon).", "levels of the glass in our DFT code, once with HSE06 and twice with dielectric-dependent PBE0, 6 runs (126 atoms): 185 to 324 s each on 16 vCPUs (AMD EPYC).", "melt and quench of the film with PET-MAD, 16 runs (165 atoms): 1,434 to 2,857 s each on 4 vCPUs (AMD EPYC, Intel Xeon).", "relaxation of the sheet on the film with PET-MAD and D3, 16 runs (201 atoms): 438 to 733 s each on 4 vCPUs (AMD EPYC, Intel Xeon).", "r²SCAN+rVV10 relaxation of the stack in our DFT code, 16 runs (201 atoms): 74 to 218 s each on 16 vCPUs (AMD EPYC, Intel Xeon)."]}